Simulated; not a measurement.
{"title": "Selective deposition: binding and first reactions of Mo(CO)₆ [hexacarbonylmolybdenum] on bare Mo(110)", "notation": "A star marks what is bound to the surface. CO is carbonyl.", "series": [{"series": "Selective deposition: Mo(CO)₆ [hexacarbonylmolybdenum] on each surface", "what_changes": "the surface"}, {"series": "Selective deposition: each precursor on bare Mo(110)", "what_changes": "the precursor"}], "method": {"slab": "The slab was cut from the bulk crystal, with 4 atomic layers. The lowest 2 are held at the bulk's places. For this record DFT relaxed all but the 32 held atoms of the slab's 64 (Mo₆₄), in a periodic cell of 10.89 by 10.89 Å at 109° (1.12 nm²) that is 27.5 Å high.", "dft": "Plane-wave PAW DFT, with a cutoff of 540 eV (around which the plane waves fade out), a 3×3 mesh of k-points centred on Γ, Gaussian smearing of 0.2 eV and a dipole correction. Each gas is one molecule in a box, at the same cutoff. Structures were converged on r²SCAN+rVV10's own forces, to 0.03 eV/Å unless a doubt says otherwise, by our optimiser, in which a learned potential only chooses the next point. Each energy is then a single point with a search for lower electronic states, magnetic ones included. The values in optB88-vdW, rev-vdW-DF2 and RPBE are such single points on r²SCAN+rVV10's structures, and not those methods' own minima or saddles. RPBE has no dispersion term, so can put a state that dispersion binds, as it does a large adsorbed molecule, far too high.", "search_for_poses": "Poses of the whole molecule were proposed by the learned potential PET-MAD-S 1.6.0 and another learned potential, from 240 starts and by brief heating. DFT relaxed 6 of the lowest. The bound state is the lowest that stayed whole, of those and of the reactions' own starts, and a lower one may exist.", "search_for_reactions": "The sorts of reaction were chosen by rule, from the molecule's groups and the face's sites. Each was searched with the potential PET-MAD (PET-MAD-S 1.6, learned from r²SCAN without spin), with D3(BJ) added, from many docked starts at a few sites of each kind and from the lowest poses, by climbing from half-made bonds and by driving them. DFT followed the likeliest paths of the likeliest sorts, going by their tops and by how firmly their products are held. A product is its own path's, and a lower one may lie at another site. A saddle has a negative curvature in DFT, and was followed down on both sides. No barrier was searched for between the gas, the bound state and a path's own start. A lower path, or another reaction altogether, may exist.", "warnings": "The optimiser's points go through the program's interface for dynamics, which can warn of a trajectory's energy whenever the search jumps to an unrelated structure. A real change of electronic state at a given structure shows against its single point, and is then listed as a doubt.", "states": "All of these are r²SCAN+rVV10's, unless a key names another method. An atom's number is its place in the cell, and a bonded neighbour is any atom within about 1.3 times the sum of the covalent radii, which at a saddle can be a mere contact. Energies count from the surface before the step, with any arriving gas far away. An imaginary wavenumber is from DFT's curvature along a direction that the optimiser's model gave, so its size is a lower limit. Where a molecule has no bound empty level, its LUMO is a state of its box. A d band's centre is taken from 10 eV below the Fermi level to 5 eV above. The dipole is the whole cell's, and is positive where its positive end is on top. Lists of vibrations hold the other atoms still, and so can give a smaller imaginary one. Positions are those of the molecule and the atoms that hold it, with the vacuum along +z."}, "known_errors": ["This method's transition states missed our check against measurements: r²SCAN+rVV10 put 18 of 19, mostly of small molecules on silicon and metals, lower against the gas than experiments do, and was off by 0.38 eV on average (76% of their mean size, or 3.7 decades in a rate at 250 °C), and rev-vdW-DF2 by 0.30 eV (59%). A second check judged r²SCAN+rVV10's mean errors by pass marks that we fixed beforehand. Its measurements are mostly of small molecules, and its desorptions mostly of weakly bound ones, near 200 K. The 55 free-energy barriers to desorption from metals were 22% off, mostly too high, which passes, but is no better than guessing one value for all (rev-vdW-DF2 was 30% off, mostly too low, and misses). Without Au and Ag r²SCAN+rVV10's error is 32%, which would miss. The 31 on bare oxides and graphite were 18% off, which passes (rev-vdW-DF2 was 29% off, and misses). The 20 prefactors of desorption were 1.5 decades off, mostly too high, which only just passes, but is no better than guessing one value for all. The 16 free-energy barriers to a first reaction on metals were 26% off, mostly too low, which misses (rev-vdW-DF2 was 26% off, mostly too low, and misses). The 14 free-energy barriers to a layer's decomposition on metals were 51% off, mostly too high, which misses, and is no better than guessing one value for all (rev-vdW-DF2 was 50% off, and misses). The worst was four times too high, in a perfect layer that left its fragments no free site, and 3 more layers gave no value. The 10 chances that a precursor reacts at a collision were 4.2 decades off, too high in 8, which misses, and is no better than guessing one value for all (rev-vdW-DF2 was 4.0 decades off, too high in 8, and misses). About half of those references are our estimates from the dose that saturates a face, whereas the calculation is for its best site. The 12 chances that H₂ or CH₄ reacts at a collision with a metal were 1.6 decades off, too high in 12, which passes (rev-vdW-DF2 was 1.0 decades off, too high in 10, and passes). The 43 full layers' densities were 27% off, which misses. On metals the outcome was right for 42 of 43 molecules that react on heating, and 18 of 27 that leave whole, which misses. Another 5 of its slowest cases hadn't ended. No rate was checked for a precursor of Mo, Ru or Hf, on a native oxide, or for any precursor on a layer.", "In r²SCAN+rVV10, 39 bound states moved by 0.02 eV on average (1% of the binding), and by 0.2 eV at most. The tops of 34 fastest reactions moved by 0.11 eV (11% of the barrier): four were lower by 0.1 to 0.5 eV, and three were higher, the worst by 0.8 and 1.2 eV. Once a slower reaction's top fell by 0.5 eV, which made it the fastest. Both searches share their potentials and their rules for sites, so they can miss the same path.", "Outside the rates, energies are electronic ones, extrapolated to no smearing, with no zero-point, thermal or entropy terms and no spin–orbit coupling. They hold for this slab and coverage, and the slab's size wasn't varied for this case.", "The face is one ideal slab, without steps, defects or impurities other than any that its description names, and it carries one such molecule in each cell.", "These are calculated steps on ideal slabs, and no forecast of whether or where a film grows, even where the methods agree. A rule that we built on such steps called 22 of 50 published cases of selective deposition rightly (44%), where always saying “no selectivity” gets 25."], "doubts": ["Some of these results are doubtful; see the notes after them."], "binding": {"value": {"quantity": "adsorption energy, which is negative where it binds. With its sign turned it's the barrier to desorption, if none lies in the way of adsorption", "eV": {"r²SCAN+rVV10": -5.35, "optB88-vdW": -4.51, "rev-vdW-DF2": -4.77, "RPBE": -2.22}, "agreement": "The slab's 3 methods with dispersion agree on the sign, and span 0.84 eV, or 16% of r²SCAN+rVV10's value. RPBE, without dispersion, has the same sign as r²SCAN+rVV10."}, "relaxed_poses_above_the_lowest_in_r²SCAN+rVV10_eV": "0.00, 0.00, 0.04, 0.04, 0.41, 1.16. These are the relaxations' own energies, before any search for a lower magnetic state.", "held_by": "9 bonds between its C and the face's Mo, 4 bonds between its Mo and the face's Mo and 5 bonds between its O and the face's Mo", "shortest_distances_Å": {"its C to the face's Mo": 2.02, "its Mo to the face's Mo": 2.69, "its O to the face's Mo": 2.12}, "its_most_stretched_bond": "Mo–C, by 22%", "states": {"the surface alone": {"bonded_neighbours_Å": {"Mo59": "10 Mo at 2.65 to 3.14", "Mo62": "10 Mo at 2.65 to 3.14"}, "bader_charges_e": {"Mo59": -0.07, "Mo62": -0.07}, "work_function_eV": 4.74, "d_band_centres_from_the_fermi_level_eV": {"Mo59": -0.34, "Mo62": -0.34}, "dipole_e_Å": 0.08}, "the free molecule": {"bonded_neighbours_Å": {"Mo65": "C74 2.05, C66 2.05, C72 2.05, C70 2.05, C68 2.05, C76 2.05", "C72": "O73 1.14, Mo65 2.05", "C74": "O75 1.14, Mo65 2.05"}, "bader_charges_e": {"Mo65": 1.45, "C72": 0.93, "C74": 0.93}, "homo_lumo_gap_eV": {"r²SCAN+rVV10": 3.91}}, "the bound molecule": {"bonded_neighbours_Å": {"Mo59": "C72 2.02, 11 Mo at 2.61 to 3.34", "Mo62": "C74 2.05, C76 2.62, 11 Mo at 2.64 to 3.34", "Mo65": "C70 2.00, C66 2.03, C68 2.03, C76 2.26, C74 2.32, C72 2.51, Mo63 2.69, Mo58 2.97, Mo62 3.05, Mo59 3.34", "C72": "O73 1.36, Mo59 2.02, Mo63 2.21, Mo64 2.28, Mo65 2.51", "C74": "O75 1.35, Mo62 2.05, Mo51 2.24, Mo63 2.27, Mo65 2.32"}, "bader_charges_e": {"Mo59": 0.27, "Mo62": 0.34, "Mo65": 1.24, "C72": -0.24, "C74": -0.24, "sum over the atoms from the gas": -3.18}, "work_function_eV": 5.06, "dipole_e_Å": -0.15}}, "vibrations": {"method": "r²SCAN+rVV10, harmonic, with imaginary wavenumbers written as negative", "moving_atoms": "C6MoO6", "zero_point_energy_less_the_reactants_eV": -0.1, "wavenumbers_per_cm": [2087, 2049, 2035, 1374, 1064, 1020, 568, 556, 549, 538, 505, 475, 465, 459, 435, 430, 415, 408, 399, 397, 372, 353, 340, 300, 272, 266, 251, 218, 206, 163, 140, 114, 106, 81, 73, 64, 54, 46, 38]}, "positions_Å": "Mo50 6.37 -2.52 12.73; Mo51 5.44 0.09 12.62; Mo57 1.89 -5.21 12.74; Mo58 0.82 -2.57 12.56; Mo59 -0.04 -0.11 12.62; Mo60 -0.86 2.61 12.74; Mo62 3.55 -2.66 12.62; Mo63 2.81 0.07 12.69; Mo64 1.90 2.56 12.65; Mo65 2.09 -1.27 14.92; C66 2.75 0.23 16.11; O67 3.14 1.07 16.77; C68 0.35 -1.38 15.95; O69 -0.62 -1.47 16.55; C70 3.09 -2.49 16.16; O71 3.67 -3.19 16.86; C72 1.15 0.84 13.95; O73 0.75 2.07 14.37; C74 4.19 -1.23 13.93; O75 5.48 -1.16 14.34; C76 1.65 -3.39 14.28; O77 1.67 -4.53 14.79"}, "reactions": [{"sort": "scission of its Mo–CO bond", "equation": "Mo(CO)₆ → Mo(CO)₅* + CO*", "reacting_bonds": {"where_the_path's_search_began": "over one Mo atom", "bonds_to_break": ["Mo65–C68"], "pairs_that_the_search_drew_together": ["Mo65–Mo58", "C68–Mo58"]}, "outcome": "One saddle was found on the path. The product has a lower form, which a learned potential found and DFT relaxed, and the way to it wasn't calculated. The reaction energy is that form's.", "doubts": ["Some of these results are doubtful; see the notes after them."], "values": [{"quantity": "barrier, from the bound molecule to the highest saddle", "eV": {"r²SCAN+rVV10": 0.04, "optB88-vdW": 0.19, "rev-vdW-DF2": 0.15, "RPBE": 0.26}, "agreement": "The slab's 3 methods with dispersion span 0.15 eV, about a value near zero."}, {"quantity": "energy of the highest saddle, from the reactants apart", "eV": {"r²SCAN+rVV10": -5.31, "optB88-vdW": -4.32, "rev-vdW-DF2": -4.62, "RPBE": -1.96}, "agreement": "The slab's 3 methods with dispersion agree on the sign, and span 0.99 eV, or 19% of r²SCAN+rVV10's value. RPBE, without dispersion, has the same sign as r²SCAN+rVV10."}, {"quantity": "reaction energy with all the products on the surface, from the reactants apart", "eV": {"r²SCAN+rVV10": -5.92, "optB88-vdW": -5.03, "rev-vdW-DF2": -5.3, "RPBE": -2.85}, "agreement": "The slab's 3 methods with dispersion agree on the sign, and span 0.89 eV, or 15% of r²SCAN+rVV10's value. RPBE, without dispersion, has the same sign as r²SCAN+rVV10."}], "states": [{"state": "the path's start", "is": "a minimum", "energy_eV": -5.32, "lengths_Å": {"Mo65–C68": 2.49, "Mo65–Mo58": 2.67, "C68–Mo58": 2.24}, "bonded_neighbours_Å": {"Mo58": "C68 2.24, C72 2.31, 10 Mo at 2.62 to 3.15", "Mo65": "C74 2.02, C66 2.03, C70 2.03, C76 2.28, C72 2.32, C68 2.49, Mo58 2.67, Mo57 3.01, Mo53 3.01, Mo54 3.28", "C68": "O69 1.35, Mo54 2.02, Mo58 2.24, Mo59 2.27, Mo65 2.49"}, "bader_charges_e": {"Mo58": 0.46, "Mo65": 1.24, "C68": -0.23, "sum over the atoms from the gas": -3.56}, "work_function_eV": 4.97, "dipole_e_Å": -0.1, "other_bonds_since_the_reactants": "Mo53–Mo65, Mo53–C76, Mo54–Mo65, Mo54–C68, Mo55–O69, Mo56–C76, Mo56–O77, Mo57–Mo65 and 10 more formed"}, {"state": "the saddle", "is": "a saddle", "energy_eV": -5.31, "lengths_Å": {"Mo65–C68": 2.7, "Mo65–Mo58": 2.67, "C68–Mo58": 2.38}, "imaginary_wavenumber_per_cm": 92, "bonded_neighbours_Å": {"Mo58": "C72 2.32, C68 2.38, 11 Mo at 2.63 to 3.45", "Mo65": "C74 2.01, C66 2.03, C70 2.04, C76 2.26, C72 2.31, C68 2.70, Mo58 2.67, Mo53 2.96, Mo57 2.99, Mo54 3.29", "C68": "O69 1.32, Mo54 1.99, Mo59 2.24, Mo58 2.38, Mo65 2.70"}, "bader_charges_e": {"Mo58": 0.42, "Mo65": 1.21, "C68": -0.13, "sum over the atoms from the gas": -3.52}, "work_function_eV": 5.02, "dipole_e_Å": -0.12, "other_bonds_since_the_reactants": "Mo53–Mo65, Mo53–C76, Mo54–Mo65, Mo54–C68, Mo55–O69, Mo56–C76, Mo56–O77, Mo57–Mo65 and 10 more formed"}, {"state": "the path's end", "is": "a minimum", "energy_eV": -5.78, "lengths_Å": {"Mo65–C68": 3.73, "Mo65–Mo58": 2.73, "C68–Mo58": 3.18}, "bonded_neighbours_Å": {"Mo58": "C72 2.34, 11 Mo at 2.62 to 3.35", "Mo65": "C74 2.03, C70 2.04, C66 2.05, C76 2.19, C72 2.23, Mo58 2.73, Mo53 2.74, Mo57 2.85, Mo54 3.35", "C68": "O69 1.26, Mo54 1.95, Mo55 2.25, Mo59 2.34"}, "bader_charges_e": {"Mo58": 0.28, "Mo65": 1.14, "C68": 0.12, "sum over the atoms from the gas": -3.41}, "work_function_eV": 5.13, "dipole_e_Å": -0.2, "other_bonds_since_the_reactants": "Mo53–Mo65, Mo53–C76, Mo54–Mo65, Mo54–C68, Mo55–C68, Mo55–O69, Mo56–C76, Mo56–O77 and 10 more formed"}, {"state": "the settled product", "bonded_neighbours_Å": {"Mo58": "C72 2.30, 11 Mo at 2.65 to 3.36", "Mo65": "C74 2.04, C66 2.05, C70 2.05, C76 2.22, C72 2.22, Mo53 2.71, Mo58 2.71, Mo57 2.86, Mo54 3.29", "C68": "O69 1.18, Mo54 2.01, Mo55 2.53, Mo50 2.53"}, "bader_charges_e": {"Mo58": 0.22, "Mo65": 1.12, "C68": 0.51}, "work_function_eV": 5.22, "dipole_e_Å": -0.25}], "vibrations_at_its_top": {"method": "r²SCAN+rVV10, harmonic, with imaginary wavenumbers written as negative", "moving_atoms": "C6MoO6", "zero_point_energy_less_the_reactants_eV": -0.12, "wavenumbers_per_cm": [2083, 2044, 2022, 1142, 1100, 1028, 562, 555, 539, 530, 506, 491, 474, 452, 447, 431, 423, 412, 407, 401, 387, 349, 332, 322, 310, 261, 206, 203, 169, 162, 131, 118, 86, 78, 68, 60, 50, 38, -81]}, "positions_Å": {"the saddle": "Mo53 -4.70 5.05 12.64; Mo54 -5.46 7.57 12.63; Mo55 -6.32 10.29 12.70; Mo56 -3.64 2.53 12.66; Mo57 -1.85 5.16 12.62; Mo58 -2.65 7.82 12.70; Mo59 -3.55 10.29 12.66; Mo60 -0.86 2.61 12.62; Mo61 0.97 5.20 12.72; Mo62 -0.01 7.77 12.61; Mo65 -3.33 6.44 14.87; C66 -2.94 8.02 16.08; O67 -2.68 8.90 16.76; C68 -4.47 8.70 13.94; O69 -4.72 9.90 14.44; C70 -5.15 6.21 15.77; O71 -6.14 6.10 16.33; C72 -1.20 6.53 13.98; O73 0.07 6.59 14.40; C74 -2.31 5.37 16.23; O75 -1.70 4.77 16.99; C76 -3.29 4.35 14.02; O77 -2.35 3.40 14.20", "the settled product": "Mo50 2.77 7.70 12.57; Mo53 -4.61 5.05 12.68; Mo54 -5.39 7.66 12.78; Mo55 -6.33 10.22 12.57; Mo56 -3.69 2.55 12.60; Mo57 -1.79 5.11 12.51; Mo58 -2.67 7.79 12.68; Mo60 -0.93 2.53 12.71; Mo61 0.94 5.16 12.71; Mo62 0.00 7.76 12.60; Mo65 -3.24 6.14 14.74; C66 -3.43 8.00 15.57; O67 -3.54 9.00 16.13; C68 -6.43 8.40 14.33; O69 -6.93 8.76 15.33; C70 -5.06 5.71 15.57; O71 -6.04 5.48 16.12; C72 -1.21 6.56 13.96; O73 0.08 6.53 14.35; C74 -2.24 5.43 16.38; O75 -1.65 5.01 17.25; C76 -2.96 4.08 13.96; O77 -2.49 2.89 14.35"}, "notes_on_the_results": {"doubts": ["At the path's start Mo65–C68 parted already. No saddle was located for that, and one may lie higher."]}}], "rates": {"about": "Rates are by transition-state theory, from each named method's energies on r²SCAN+rVV10's structures, with a value for each temperature. The spread is the range of the methods' logarithms. rev-vdW-DF2 and optB88-vdW are close kin, so their agreement shows little. Gases are ideal, with their translation, rigid rotation, symmetry number and spin. Calculated vibrations are r²SCAN+rVV10's harmonic ones, of the whole molecule and of the surface's light atoms that it engages. A small imaginary one counts as real, and any under 50 cm⁻¹ is raised to that. Every site is taken to cover 0.2 nm², to match the calculated one, to ignore its neighbours and to trap each molecule that strikes it while it's empty. Desorption follows from that by detailed balance. “At once” marks a constant over kT/h, about 10¹³ s⁻¹, where this theory fails and no spread is given. A reaction's rate is how fast an unreacted site is converted for good, if that were its only reaction. A product can fall back until its by-product leaves, or until a further step uses it up, which is assumed to take a second. Only the time that a site spends unreacted is counted, so a rate can exceed that step's. The rate includes the wait for a molecule, so it can't exceed the collisions, and methods that all reach that limit may still differ on the barrier. Tunnelling, other conformers and a weakly bound molecule's free gliding are left out, so the spread isn't the whole error. These are single steps on an ideal face, and not rates of growth.", "celsius": [150, 250, 350, 450], "gas_pressure_Pa": 10, "log10_collisions_with_a_site_per_second": [4.2, 4.2, 4.1, 4.1], "the_whole_molecule": {"vibrations": "calculated", "entropy_of_adsorption_J_per_mol_K_at_250_C_and_1_bar": -230, "desorption": {"log10_prefactor_per_second_at_250_C": 20.0, "arrhenius_activation_energy_eV_at_250_C": {"r²SCAN+rVV10": 5.39, "rev-vdW-DF2": 4.81, "optB88-vdW": 4.55}, "log10_rate_constant_per_second": {"r²SCAN+rVV10": [-44.3, -32.0, -23.7, -17.7], "rev-vdW-DF2": [-37.4, -26.4, -19.0, -13.6], "optB88-vdW": [-34.3, -23.9, -16.9, -11.8], "spread": [10.0, 8.1, 6.8, 5.9]}}, "log10_share_of_sites_taken_if_it_did_not_react": {"r²SCAN+rVV10": [0.0, 0.0, 0.0, 0.0], "rev-vdW-DF2": [0.0, 0.0, 0.0, 0.0], "optB88-vdW": [0.0, 0.0, 0.0, 0.0], "spread": [0.0, 0.0, 0.0, 0.0]}}, "reactions": [{"equation": "Mo(CO)₆ → Mo(CO)₅* + CO*", "vibrations": "calculated", "over_its_transition_state_from_the_bound_molecule": {"log10_prefactor_per_second_at_250_C": 12.5, "arrhenius_activation_energy_eV_at_250_C": {"r²SCAN+rVV10": 0.03, "rev-vdW-DF2": 0.13, "optB88-vdW": 0.18}, "log10_rate_constant_per_second": {"r²SCAN+rVV10": [12.2, 12.2, 12.3, 12.3], "rev-vdW-DF2": [10.9, 11.2, 11.4, 11.6], "optB88-vdW": [10.3, 10.8, 11.0, 11.2], "spread": [1.9, 1.4, 1.3, 1.1]}}, "log10_reverse_rate_constant_per_second": {"r²SCAN+rVV10": [4.7, 6.0, 6.9, 7.6], "rev-vdW-DF2": [3.9, 5.3, 6.4, 7.1], "optB88-vdW": [3.4, 5.0, 6.1, 6.8], "spread": [1.3, 1.0, 0.8, 0.8]}, "log10_chance_that_a_colliding_molecule_reacts_before_it_leaves": {"r²SCAN+rVV10": [0.0, 0.0, 0.0, 0.0], "rev-vdW-DF2": [0.0, 0.0, 0.0, 0.0], "optB88-vdW": [0.0, 0.0, 0.0, 0.0], "spread": [0.0, 0.0, 0.0, 0.0]}, "log10_rate_per_site_per_second": {"r²SCAN+rVV10": [4.2, 4.1, 4.1, 4.0], "rev-vdW-DF2": [4.2, 4.1, 4.1, 3.9], "optB88-vdW": [4.2, 4.1, 4.1, 3.9], "spread": [0.0, 0.0, 0.0, 0.1]}}]}, "notes_on_the_results": {"doubts": ["The bound molecule has a bond far longer than in the gas (Mo–C, by 22%), so it's only loosely called whole."]}, "run_times": ["placing of the adsorbate's starts, by geometry alone: 2 s on 4 vCPUs (AMD EPYC).", "relaxations with a learned potential, and not DFT, 2 runs (77 atoms): 2 to 39 s each on one shared H100.", "anneals by molecular dynamics, and relaxations with a learned potential, and not DFT, 2 runs (77 atoms): 32 to 40 s each on one shared H100.", "search for poses with the learned potential PET-MAD-S 1.6.0 and D3 (77 atoms): 860 s on 16 vCPUs (AMD EPYC).", "r²SCAN+rVV10 relaxation, with the learned potential PET-MAD choosing the steps, 8 runs (64 to 77 atoms): 94 to 489 s each on 16 vCPUs (AMD EPYC).", "r²SCAN+rVV10 single point, with a search for lower electronic states, 6 runs (64 to 77 atoms): 575 to 787 s each on 16 vCPUs (AMD EPYC).", "r²SCAN+rVV10 relaxation of a molecule in the DFT code, with the learned potential PET-MAD choosing the steps (13 atoms): 85 s on 8 vCPUs (AMD EPYC).", "r²SCAN+rVV10 single point of a molecule in the DFT code, with a search for lower electronic states (13 atoms): 46 s on 8 vCPUs (AMD EPYC).", "search for the step's paths with the learned potential PET-MAD and D3(BJ) (77 atoms): 4,320 s on 16 vCPUs (AMD EPYC).", "r²SCAN+rVV10 search for saddles and their ends in the DFT code, with the learned potential PET-MAD choosing the steps (77 atoms): 4,739 s on 16 vCPUs (AMD EPYC).", "rev-vdW-DF2 single point, with a search for lower electronic states, 3 runs (64 to 77 atoms): 327 to 352 s each on 16 vCPUs (AMD EPYC).", "optB88-vdW single point, with a search for lower electronic states, 3 runs (64 to 77 atoms): 302 to 317 s each on 16 vCPUs (AMD EPYC).", "RPBE single point, with a search for lower electronic states, 3 runs (64 to 77 atoms): 315 to 357 s each on 16 vCPUs (AMD EPYC).", "rev-vdW-DF2 single point of a molecule in the DFT code, with a search for lower electronic states (13 atoms): 25 s on 8 vCPUs (AMD EPYC).", "optB88-vdW single point of a molecule in the DFT code, with a search for lower electronic states (13 atoms): 25 s on 8 vCPUs (AMD EPYC).", "RPBE single point of a molecule in the DFT code, with a search for lower electronic states (13 atoms): 19 s on 8 vCPUs (AMD EPYC).", "rev-vdW-DF2 single points on 3 structures in the DFT code, with a search for lower electronic states (77 atoms): 964 s on 16 vCPUs (AMD EPYC).", "optB88-vdW single points on 3 structures in the DFT code, with a search for lower electronic states (77 atoms): 898 s on 16 vCPUs (AMD EPYC).", "RPBE single points on 3 structures in the DFT code, with a search for lower electronic states (77 atoms): 869 s on 16 vCPUs (AMD EPYC).", "r²SCAN+rVV10 force constants by finite differences in the DFT code, 3 runs (77 atoms): 3,282 to 4,278 s each on 16 vCPUs (AMD EPYC).", "r²SCAN+rVV10 force constants by finite differences in the DFT code (13 atoms): 432 s on 8 vCPUs (AMD EPYC)."]}